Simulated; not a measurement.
{"formula": "SrPt4Si4", "space_group": "I422", "property": "Bader charges", "method": {"name": "r²SCAN, with Bader's analysis of the density", "program": "our DFT code", "known_error": "In our tests on over 100 crystals, our DFT code's and VASP's mean charges of an element differed by 0.01 e in the median, and by about 0.3 e at most, in perchlorates, where our DFT code's match a calculation with all the electrons."}, "notes": ["A Bader charge is not an oxidation state: in a salt it's usually smaller, and in an alloy it also counts how the atoms share the space.", "Our own script averages the atoms' charges, and gives any maximum of the density on a bond between two like atoms of a non-metal or metalloid to those atoms.", "Electrons between the atoms, as in an electride, count as an atom's unless the density has a maximum there.", "The values leave out spin–orbit coupling."], "structure": {"cell": {"a": 8.38, "c": 4.651}, "sites": [["Sr", "2a", 0, 0, 0], ["Pt", "8j", 0.1744, 0.6744, 0.25], ["Si", "8j", 0.385, 0.885, 0.25]], "relaxed_in": "r²SCAN", "starting_structure": "a calculated one from the Open Quantum Materials Database"}, "values": {"mean_charges_e": {"Sr": 1.49, "Pt": -1.56, "Si": 1.19}, "mean_basin_volumes_Å3": {"Sr": 19.8, "Pt": 25.2, "Si": 10.7}}, "ground_state": {"method": "r²SCAN", "program": "our DFT code", "energy_above_hull_meV_per_atom": 0, "magnetic_order": "none"}, "notes_on_the_results": {"notes": ["The remaining notes are on the crystal's structure and ground state.", "The crystal's relaxation began in space group I4 with 9 atoms in the primitive cell, and ended within 0.03 Å of the higher symmetry of space group I422."]}, "run_times": {"this_property": ["Our DFT code, r²SCAN single point with Bader charges (9 atoms, 648 k-points): 48 s on 4 vCPUs (AMD EPYC)."]}}